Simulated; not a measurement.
{"formula": "V2Mo", "space_group": "Fmmm", "property": "orbital make-up of the electronic states", "method": {"name": "r²SCAN, with Löwdin's projections of the states", "program": "our DFT code", "known_error": "In our tests on 61 crystals, our DFT code and VASP agreed within 0.05 eV on a centre and 1 point on a share nine times in ten, but another choice of orbitals often changes a share by 10 to 60% of itself, and typically moves a centre by 0.1 eV, or by 0.3 for an early metal's d and 0.7 for a metal's p."}, "notes": ["Our DFT code projects the states on free atoms' orbitals, made orthogonal by Löwdin's method, and our own script averages over energy, so counts and shares are approximate.", "A shell's centre is the mean energy of the middle 80% of its filled states, over all its element's atoms, and its marks are the means around their 10% and 90% points. Its count includes its share of the bonds, so a formally empty shell has one too.", "Energies are from the Fermi level, and states are counted down to −17 eV. A shell may have gaps between its marks, so its centre is a mean and needn't be a level. Weight in a distant band can pull a mark far out, and the centre too.", "Densities of states are of both spins, and are converged to about 5%, except beside narrow peaks and in dips. Those at the Fermi level are averaged over about 0.1 eV, so beside a steep edge they take in its tail.", "The rest of the states lies in shells that aren't named, such as most elements' outer s, or in no orbital, as between the atoms. Most metals' empty p shells aren't projected on, so their neighbours' counts and shares take in part of that weight."], "structure": {"cell": {"a": 3.051, "b": 4.405, "c": 12.518}, "sites": [["V", "8i", 0, 0, 0.3299], ["Mo", "4a", 0, 0, 0]], "relaxed_in": "r²SCAN", "starting_structure": "a calculated one, made by putting other elements into a structure from the Materials Project or the Crystallography Open Database and relaxing it with the learned potential PET-OMat"}, "values": {"filled_shells": {"V 3d": {"electrons_per_atom": 3.9, "centre_eV": -1.38, "lower_mark_eV": -3.1, "upper_mark_eV": -0.3}, "Mo 4d": {"electrons_per_atom": 5.3, "centre_eV": -2.41, "lower_mark_eV": -4.0, "upper_mark_eV": -0.7}}, "states_at_the_fermi_level_per_eV_per_atom": 1.04, "mean_states_per_eV_per_atom_in_ranges_from_the_fermi_level": {"−1.5 to 0 eV": 1.46, "−0.3 to 0 eV": 1.36, "0 to 0.3 eV": 0.87, "0 to 1.5 eV": 0.65}, "shares_at_the_fermi_level_percent": {"V 3d": 70, "Mo 4d": 15, "the rest": 15}, "states_at_the_fermi_level_per_eV_per_atom_of_its_element": {"V 3d": 1.1, "Mo 4d": 0.46}}, "ground_state": {"method": "r²SCAN", "program": "our DFT code", "energy_above_hull_meV_per_atom": 34, "magnetic_order": "none"}, "notes_on_the_results": {"notes": ["Within 1.5 eV of the Fermi level the density of states, per eV and atom and averaged over about 0.1 eV, is highest (1.71) at −0.80 eV. It stays above half of that from −2.38 to +0.18 eV, which reaches beyond those 1.5 eV. Within 1.5 eV of the Fermi level it is lowest (0.50) at +0.80 eV.", "The remaining notes are on the crystal's structure and ground state.", "Another structure of this formula, one from Alexandria in space group C2/m, lies 23 meV per atom below the crystal."]}, "run_times": {"this_property": ["Our DFT code, r²SCAN single point with density of states (3 atoms, 14×14×14 k-mesh, 27×27×27 k-mesh for the density of states): 17 s on 16 vCPUs (Intel Xeon)."]}}